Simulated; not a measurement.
{"formula": "Bi2FeCrO6", "space_group": "R3", "property": "infrared spectrum", "method": {"name": "r²SCAN+U (U = 2.5 eV on Fe and 1 eV on Cr), from the harmonic vibrations at Γ and the Born charges, with those charges from Berry phases, and with the electronic permittivity in HSE06", "program": "dft", "known_error": "In our tests of r²SCAN on 200 measured infrared and Raman lines of 41 crystals, half of the frequencies were within 1.6% and nine in ten within 7%, soft ones worst, but no intensity was compared with a measurement; none of those tests was on a magnet."}, "notes": ["In our tests HSE06's electronic permittivity was 5% below the measured one in MnO, and 7 to 25% below PBEsol+U's in four oxides.", "By symmetry, the optical modes are 9A + 9E, seen in both Raman and infrared spectra.", "Only a few kinds of bond are examined in naming a mode's motion, so it may also stretch others.", "The lines are at their harmonic, transverse frequencies. Stability away from Γ wasn't calculated. Intensities are areas, averaged over directions and for a mole of the formula as it's written. A relative one has the largest as 100. Brackets give the direction of the field that is absorbed. Only the main shares of the kinetic energy are given.", "r²SCAN can greatly overstate the polar distortion of a salt of Pb or Bi, and the frequencies and the static permittivity may then be well off.", "The values leave out spin–orbit coupling.", "The remaining notes are on the crystal's structure and ground state.", "In our tests on oxides, the gap in r²SCAN with a U missed measured ones by 0.5 eV on average, and was about as often too wide as too narrow.", "r²SCAN+U can choose the wrong magnetic order, or give one to a crystal that really has none."], "caution": "Some of these results are doubtful; see the notes after them.", "values": {"infrared_active_lines": 18, "strongest_line_cm-1": 273, "its_intensity_km_per_mol": 1838, "total_intensity_km_per_mol": 11569, "highest_polar_longitudinal_frequency_cm-1": 677, "lines": [{"frequency_cm-1": 80, "symmetry": "E (⊥ c)", "relative_intensity": 29, "raman_active": true, "kinetic_energy": "Bi 85%"}, {"frequency_cm-1": 113, "symmetry": "A (∥ c)", "relative_intensity": 0, "raman_active": true, "kinetic_energy": "Bi 92%"}, {"frequency_cm-1": 137, "symmetry": "E (⊥ c)", "relative_intensity": 84, "raman_active": true, "kinetic_energy": "Bi 42%, O 35%"}, {"frequency_cm-1": 159, "symmetry": "A (∥ c)", "relative_intensity": 39, "raman_active": true, "kinetic_energy": "O 44%, Bi 27%"}, {"frequency_cm-1": 242, "symmetry": "E (⊥ c)", "relative_intensity": 41, "raman_active": true, "kinetic_energy": "O 72%, Fe 23%"}, {"frequency_cm-1": 247, "symmetry": "A (∥ c)", "relative_intensity": 24, "raman_active": true, "kinetic_energy": "O 66%, Fe 26%"}, {"frequency_cm-1": 273, "symmetry": "E (⊥ c)", "relative_intensity": 100, "raman_active": true, "kinetic_energy": "O 50%, Fe 45%"}, {"frequency_cm-1": 282, "symmetry": "A (∥ c)", "relative_intensity": 29, "raman_active": true, "kinetic_energy": "O 46%, Fe 36%"}, {"frequency_cm-1": 318, "symmetry": "A (∥ c)", "relative_intensity": 13, "raman_active": true, "kinetic_energy": "O 93%"}, {"frequency_cm-1": 341, "symmetry": "E (⊥ c)", "relative_intensity": 10, "raman_active": true, "kinetic_energy": "O 94%"}, {"frequency_cm-1": 353, "symmetry": "E (⊥ c)", "relative_intensity": 88, "raman_active": true, "kinetic_energy": "Cr 58%, O 39%"}, {"frequency_cm-1": 368, "symmetry": "A (∥ c)", "relative_intensity": 54, "raman_active": true, "kinetic_energy": "Cr 52%, O 44%"}, {"frequency_cm-1": 375, "symmetry": "E (⊥ c)", "relative_intensity": 6, "raman_active": true, "kinetic_energy": "O 98%"}, {"frequency_cm-1": 461, "symmetry": "A (∥ c)", "relative_intensity": 0, "raman_active": true, "kinetic_energy": "O 98%"}, {"frequency_cm-1": 484, "symmetry": "E (⊥ c)", "relative_intensity": 25, "raman_active": true, "kinetic_energy": "O 91%", "motion": "stretches Cr–O and Fe–O"}, {"frequency_cm-1": 523, "symmetry": "E (⊥ c)", "relative_intensity": 61, "raman_active": true, "kinetic_energy": "O 96%", "motion": "stretches Fe–O and Cr–O"}, {"frequency_cm-1": 523, "symmetry": "A (∥ c)", "relative_intensity": 24, "raman_active": true, "kinetic_energy": "O 93%", "motion": "stretches Cr–O and Fe–O"}, {"frequency_cm-1": 674, "symmetry": "A (∥ c)", "relative_intensity": 0, "raman_active": true, "kinetic_energy": "O 100%", "motion": "stretches Fe–O and Cr–O"}]}, "structure": {"cell": {"a": 5.555, "c": 13.759}, "sites": [["Bi", "3a", 0, 0, 0], ["Bi", "3a", 0, 0, 0.4966], ["Fe", "3a", 0, 0, 0.223], ["Cr", "3a", 0, 0, 0.7167], ["O", "9b", 0.1052, 0.3488, 0.787], ["O", "9b", 0.1108, 0.7569, 0.2891]], "relaxed_in": "r²SCAN+U (U = 2.5 eV on Fe and 1 eV on Cr)", "starting_structure": "a calculated one from the Materials Project"}, "ground_state": {"method": "r²SCAN+U", "program": "dft", "energy_above_hull_meV_per_atom": 20, "magnetic_order": "ferrimagnetic"}, "notes_on_the_results": {"notes": ["The second strongest line, at 353 cm⁻¹, is 88% as strong as the strongest, so a small error could make them change places.", "The Born charges, as means over directions and each element's atoms, are 4.74 for Bi, 4.22 for Fe, 3.36 for Cr and −2.84 for O. A line's dipole needn't follow from the mean Born charges, since their principal values run from −3.59 to −1.90 for O."]}, "run_times": {"this_property": ["r²SCAN+U finite-difference Γ-point phonons with their ground state (10 atoms, 5×5×5 k-mesh, spin-polarised): 4.4 min on 16 vCPUs (Intel Xeon).", "r²SCAN+U single point with Berry-phase polarisation (10 atoms, 6×6×6 k-mesh, spin-polarised): 26 s on 4 vCPUs (Intel Xeon).", "r²SCAN+U single point with Berry-phase polarisation, 20 runs (10 atoms, 6×6×6 k-mesh, spin-polarised): 19 to 50 s each on 16 vCPUs (Intel Xeon), summing to 9.3 min.", "HSE06 single point (10 atoms, 50 k-points, spin-polarised): 29 s on 16 vCPUs (Intel Xeon).", "HSE06 DFPT permittivity and Born charges with their ground state (10 atoms, 50 k-points, further k-points of its own for the field's response, spin-polarised): 4.6 min on 16 vCPUs (Intel Xeon).", "Together these used 5.1 vCPU-hours."]}}